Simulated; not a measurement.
{"formula": "Y11Ni4Ge6", "space_group": "C2/m", "property": "electric field gradients and quadrupole couplings", "method": {"name": "r²SCAN", "program": "our DFT code", "known_error": "In our tests on 74 crystals, 83 quadrupole couplings of various elements lay typically 10% from the measured ones, and within 25% four times in five, though small ones can be far off."}, "notes": ["The gradients are for atoms at rest. Vzz is the tensor's principal value of largest size. A coupling is the size of eQVzz/h, for the isotope's tabulated quadrupole moment Q (Stone, IAEA, INDC(NDS)-0833, 2021). A site's number counts its element's sites in the structure's order."], "caution": "Some of these results are doubtful; see the notes after them.", "structure": {"cell": {"a": 17.553, "b": 4.177, "c": 13.446, "beta": 105.9}, "sites": [["Y", "2a", 0, 0, 0], ["Y", "4i", 0.0945, 0, 0.2853], ["Y", "4i", 0.1402, 0, 0.8498], ["Y", "4i", 0.215, 0, 0.6014], ["Y", "4i", 0.3396, 0, 0.9074], ["Y", "4i", 0.4512, 0, 0.3755], ["Ni", "4i", 0.0593, 0, 0.4761], ["Ni", "4i", 0.2483, 0, 0.0497], ["Ge", "4i", 0.2625, 0, 0.2365], ["Ge", "4i", 0.3693, 0, 0.5498], ["Ge", "4i", 0.489, 0, 0.1507]], "relaxed_in": "r²SCAN", "starting_structure": "a guess, made by putting other elements into another crystal's structure, and relaxing or resizing it with learned potentials"}, "values": {"sites": {"Y1": {"Vzz_1e21_V_per_m2": 14.7, "asymmetry": 0.19}, "Y2": {"Vzz_1e21_V_per_m2": 3.59, "asymmetry": 0.65}, "Y3": {"Vzz_1e21_V_per_m2": -3.35, "asymmetry": 0.88}, "Y4": {"Vzz_1e21_V_per_m2": -2.64, "asymmetry": 0.16}, "Y5": {"Vzz_1e21_V_per_m2": 3.97, "asymmetry": 0.33}, "Y6": {"Vzz_1e21_V_per_m2": -4.31, "asymmetry": 0.57}, "Ni1": {"Vzz_1e21_V_per_m2": 6.8, "asymmetry": 0.29, "isotope": "61Ni", "quadrupole_coupling_size_MHz": 26.6, "highest_NQR_line_MHz": 13.5}, "Ni2": {"Vzz_1e21_V_per_m2": 7.88, "asymmetry": 0.3, "isotope": "61Ni", "quadrupole_coupling_size_MHz": 30.9, "highest_NQR_line_MHz": 15.7}, "Ge1": {"Vzz_1e21_V_per_m2": 4.32, "asymmetry": 0.18, "Vzz_axis": "at 85° to its shortest bond (to Ni)", "isotope": "73Ge", "quadrupole_coupling_size_MHz": 20.5, "highest_NQR_line_MHz": 3.4}, "Ge2": {"Vzz_1e21_V_per_m2": 2.11, "asymmetry": 0.79, "Vzz_axis": "along b", "isotope": "73Ge", "quadrupole_coupling_size_MHz": 10.0, "highest_NQR_line_MHz": 1.58}, "Ge3": {"Vzz_1e21_V_per_m2": 5.19, "asymmetry": 0.79, "Vzz_axis": "at 83° to its shortest bond (to Y)", "isotope": "73Ge", "quadrupole_coupling_size_MHz": 24.6, "highest_NQR_line_MHz": 3.88}}}, "ground_state": {"method": "r²SCAN", "program": "our DFT code", "energy_above_hull_meV_per_atom": 2, "magnetic_order": "none"}, "notes_on_the_results": {"notes": ["By Löwdin's projections, Ge1's p orbital along the axis of Vzz holds 1.14 electrons, and the two across it 1.15 each on average; Ge2's p orbital along the axis of Vzz holds 1.11 electrons, and the two across it 1.16 each on average; Ge3's p orbital along the axis of Vzz holds 1.12 electrons, and the two across it 1.16 each on average. These counts move charge from anions to cations, so they compare only between sites with like neighbours, and to about 0.03 electron. In our tests an imbalance of under 0.2 electron followed the gradient poorly.", "The gradient at Ni1 and Ni2 is less sure than the known error says. In our repeats of gradients over 0.3 × 10²¹ V/m² that passed our other checks, our DFT code's and VASP's sizes differed by over a quarter at 17 of 48 sites of Ni and 12 of 44 of Ir, against 4% of all others.", "At Y1, Y2, Y3, Y4, Y5, Y6, Ni1 and Ni2, a coarser mesh of k-points may change the gradient by up to a quarter, or by 0.04 × 10²¹ V/m² where it is small.", "Where the asymmetry is near 1, Vzz's sign and axis say little."]}, "run_times": {"this_property": ["Our DFT code, r²SCAN single point with electric field gradients, 2 runs (21 atoms): 31 s (225 k-points) and 56 s (432 k-points) on 16 vCPUs (AMD EPYC).", "Our DFT code, r²SCAN single point (21 atoms, 225 k-points): 52 s on 16 vCPUs (AMD EPYC).", "Together these used 37 vCPU-minutes."]}}